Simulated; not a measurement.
{"formula": "Ca2AgBiS4", "space_group": "Fmm2", "property": "point defect", "of": {"defect": "Ca on Bi's site"}, "method": {"name": "HSE06 supercell at one k-point, with the atoms held where r²SCAN left them after a search in PBEsol, and corrected for its size", "program": "VASP 6.6.1, with our DFT code for the band gap and the permittivities, and pydefect 0.10.1 for the correction", "known_error": "This sort of defect wasn't checked systematically, but donors' levels deeper than 0.1 eV were 0.3 eV from measured ones on average, and anion vacancies' 0.5 eV; it binds localised holes less deeply than our study in r²SCAN, by up to 2 eV in the widest gaps."}, "notes": ["Charges from +1 to −1 were calculated, in a supercell of 48 atoms whose images lie 10.6 Å apart. There, at one mean-value k-point, away from Γ, VASP relaxed eleven defect structures with PBEsol, and then, with r²SCAN, the best at each charge that the defect held. A relaxation stops, often at its first step in the second functional, once it is predicted to gain under 4 meV more in the first or 8 meV in the second, and that gain is counted. One that runs out of steps may have up to 50 meV left. The size correction (after Kumagai and Oba) uses a static permittivity of 26 to 71 by axis.", "Only the nearest neighbours are listed, so longer bonds may be left out.", "A shallow level's depth isn't the hybrid's own, since the model takes its mass and permittivity from the study in r²SCAN.", "The remaining notes are on the crystal's structure and ground state.", "The ground state's two gaps alone don't show whether spin–orbit coupling has inverted the bands.", "r²SCAN puts Cu's and Ag's filled d levels too high, so such a compound's gap is typically 0.6 to 1.1 eV too narrow, and can close.", "With spin–orbit coupling a gap in r²SCAN is usually too narrow, unless the bands are inverted, so it needn't be nearer the real one than the gap without."], "caution": "Some of these results are doubtful; see the notes after them.", "values": {"host_band_gap_eV": 1.31, "stable_charges": [0, -1], "further_charges_may_be_stable": true, "transition_levels": [{"charges": "0/-1", "above_valence_band_eV": 0.0, "below_conduction_band_eV": 1.31, "kind": "shallow acceptor"}]}, "structure": {"cell": {"a": 8.003, "b": 11.466, "c": 8.03}, "sites": [["Ag", "4a", 0, 0, 0], ["Ca", "8b", 0.25, 0.25, 0.2178], ["Bi", "4a", 0, 0, 0.4846], ["S", "8c", 0, 0.2459, 0.4687], ["S", "8d", 0.2394, 0, 0.7117]], "relaxed_in": "r²SCAN", "starting_structure": "a calculated one from the Alexandria database"}, "ground_state": {"method": "r²SCAN", "program": "our DFT code", "energy_above_hull_meV_per_atom": 13, "magnetic_order": "none"}, "notes_on_the_results": {"notes": ["VASP then ran HSE06 on two of the defect's structures and on the perfect cell, with the atoms held. Those are the states that were stable in r²SCAN or might become so, and the hybrid hasn't tested any other charge. The valence-band top is the perfect cell's highest level, moved by r²SCAN's step from its k-point to the true top, and the gap of 1.3 eV is HSE06's by our DFT code. These values leave out spin–orbit coupling, which narrows the ground state's gap by 0.68 eV.", "As the Fermi level rises through the gap, the defect's charge goes from 0 to −1. (0/−1) is shallow: no deeper state of its hole was found, and a hydrogen-like model with a calculated band mass of 0.57 free-electron masses binds it by under 0.01 eV. No positive state was found to be stable in the gap (but no starting structure put a second hole into the first one's distortion).", "Counting from the valence-band top, the study from r²SCAN's energies, in the same gap, has (0/−1) at 0.09 eV. That study's energy at a charge of 0 isn't plain r²SCAN's, whose self-interaction tends to spread a carrier. The trapped hole's energy is taken from its orbital, as calculated in the same structure without that carrier.", "At a charge of −1, it has 6 S at 2.74 to 2.93 Å, where Bi had 6 S at 2.65 to 3.02 Å, and 2 Ag atoms have moved 0.8 to 1.0 Å off their sites.", "At a charge of +1 and 0 at least one starting structure didn't settle, or rearranged the whole cell, and is left out."]}, "run_times": {"this_property": ["Our DFT code, r²SCAN single point (8 atoms, 4×4×4 k-mesh): 14 s on 4 vCPUs (AMD EPYC).", "Our DFT code, HSE06 single point with band energies (8 atoms, 75 k-points, bands at 7 k-points): 79 s on 16 vCPUs (AMD EPYC).", "Our DFT code, HSE06 single point (8 atoms, 75 k-points): 37 s on 16 vCPUs (AMD EPYC).", "Our DFT code, r²SCAN single point with band energies (8 atoms, 5×5×5 k-mesh, bands at 4 k-points): 10 s on 4 vCPUs (AMD EPYC).", "Our DFT code, r²SCAN DFPT Γ-point phonons, permittivity and Born charges with their ground state (8 atoms, 128 k-points, 9×9×9 k-mesh for the density and further k-points of its own for the field's response): 2.1 min on 16 vCPUs (AMD EPYC).", "Our DFT code, r²SCAN DFPT Γ-point phonons with their ground state (8 atoms, 432 k-points): 50 s on 16 vCPUs (AMD EPYC).", "pydefect, finite-size charge corrections, 18 runs: 2 to 4 s each on 4 vCPUs, summing to 51 s.", "Its runs, timed or not, include those on the perfect crystal, and the semilocal search for the defect's structures."]}}